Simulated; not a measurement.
{"formula": "AgSn", "space_group": "Cmcm", "property": "orbital make-up of the electronic states", "method": {"name": "r²SCAN, with Löwdin's projections of the states", "program": "our DFT code", "known_error": "In our tests on 61 crystals, our DFT code and VASP agreed within 0.05 eV on a centre and 1 point on a share nine times in ten, but another choice of orbitals often changes a share by 10 to 60% of itself, and typically moves a centre by 0.1 eV, or by 0.3 for an early metal's d and 0.7 for a metal's p."}, "notes": ["Our DFT code projects the states on free atoms' orbitals, made orthogonal by Löwdin's method, and our own script averages over energy, so counts and shares are approximate.", "A shell's centre is the mean energy of the middle 80% of its filled states, over all its element's atoms, and its marks are the means around their 10% and 90% points. Its count includes its share of the bonds, so a formally empty shell has one too.", "Energies are from the Fermi level, and states are counted down to −12 eV, or −17 for Sn 5s and Sn 5p. A shell may have gaps between its marks, so its centre is a mean and needn't be a level. Weight in a distant band can pull a mark far out, and the centre too.", "Densities of states are of both spins, and are converged to about 5%, except beside narrow peaks and in dips. Those at the Fermi level are averaged over about 0.1 eV, so beside a steep edge they take in its tail.", "The rest of the states lies in shells that aren't named, such as most elements' outer s, or in no orbital, as between the atoms. Most metals' empty p shells aren't projected on, so their neighbours' counts and shares take in part of that weight.", "These states are calculated without spin–orbit coupling, which would split Sn 5p.", "The remaining notes are on the crystal's structure and ground state.", "r²SCAN puts grey tin, the reference for Sn, about 0.1 eV per atom too far below white tin, the metal (against the real difference in Mehl et al., arXiv:2010.07168). So a metal's formation energy can be about 0.1 eV too high for each Sn atom, as our fit to measured intermetallics also finds, with a wide scatter. That changes its energy above the hull only where elemental Sn is a competing phase."], "caution": "The crystal's structure or ground state is in some doubt; see the notes after the results.", "structure": {"cell": {"a": 3.71, "b": 10.615, "c": 4.499}, "sites": [["Ag", "4c", 0, 0.0841, 0.25], ["Sn", "4c", 0, 0.3561, 0.25]], "relaxed_in": "r²SCAN", "starting_structure": "a calculated one from the Alexandria database"}, "values": {"filled_shells": {"Ag 4d": {"electrons_per_atom": 9.8, "centre_eV": -5.35, "lower_mark_eV": -6.3, "upper_mark_eV": -4.3}, "Sn 5s": {"electrons_per_atom": 1.8, "centre_eV": -6.92, "lower_mark_eV": -9.4, "upper_mark_eV": -1.8}, "Sn 5p": {"electrons_per_atom": 2.6, "centre_eV": -3.16, "lower_mark_eV": -7.0, "upper_mark_eV": -0.6}}, "states_at_the_fermi_level_per_eV_per_atom": 0.35, "mean_states_per_eV_per_atom_in_ranges_from_the_fermi_level": {"−1.5 to 0 eV": 0.35, "−0.3 to 0 eV": 0.34, "0 to 0.3 eV": 0.38, "0 to 1.5 eV": 0.4}, "shares_at_the_fermi_level_percent": {"Sn 5p": 67, "Sn 5s": 13, "Ag 4d": 8, "the rest": 13}, "states_at_the_fermi_level_per_eV_per_atom_of_its_element": {"Ag 4d": 0.056, "Sn 5s": 0.091, "Sn 5p": 0.47}}, "ground_state": {"method": "r²SCAN", "program": "our DFT code", "energy_above_hull_meV_per_atom": 130, "magnetic_order": "none"}, "notes_on_the_results": {"notes": ["Within 1.5 eV of the Fermi level the density of states, per eV and atom and averaged over about 0.1 eV, is highest (0.42) at +0.35 eV. Within 1.5 eV of the Fermi level it is lowest (0.33) at −1.10 eV.", "The remaining notes are on the crystal's structure and ground state.", "Another structure of this formula, one built by analogy with a form of AuSn, in space group P6_3/mmc, lies 30 meV per atom below the crystal."]}, "run_times": {"this_property": ["Our DFT code, r²SCAN single point with density of states (4 atoms, 800 k-points, 5,415-point k-mesh for the density of states): 14 s on 16 vCPUs (AMD EPYC)."]}}